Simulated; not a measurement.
{"formula": "NaLiIn2I4", "space_group": "P2/m", "property": "orbital make-up of the electronic states", "method": {"name": "r²SCAN+rVV10, with Löwdin's projections of the states", "program": "our DFT code", "known_error": "In our tests on 61 crystals, our DFT code and VASP agreed within 0.05 eV on a centre and 1 point on a share nine times in ten, but another choice of orbitals often changes a share by 10 to 60% of itself, and typically moves a centre by 0.1 eV, or by 0.3 for an early metal's d and 0.7 for a metal's p."}, "notes": ["Our DFT code projects the states on free atoms' orbitals, made orthogonal by Löwdin's method, and our own script averages over energy, so counts and shares are approximate.", "A shell's centre is the mean energy of the middle 80% of its filled states, over all its element's atoms, and its marks are the means around their 10% and 90% points. Its count includes its share of the bonds, so a formally empty shell has one too.", "Energies are from the valence-band top, and states are counted down to −17 eV. A shell may have gaps between its marks, so its centre is a mean and needn't be a level. Weight in a distant band can pull a mark far out, and the centre too.", "The shares of the highest filled and the lowest empty state are means over any states that are degenerate with them. Those within 0.3 eV can differ, since a flatter band nearby can outweigh that state.", "The rest of the states lies in shells that aren't named, such as most elements' outer s, or in no orbital, as between the atoms. Most metals' empty p shells aren't projected on, so their neighbours' counts and shares take in part of that weight.", "These states are calculated without spin–orbit coupling, which would split I 5p and In 5p.", "The remaining notes are on the crystal's structure and ground state.", "The gap of a halide in r²SCAN+rVV10 is typically 25 to 35% too narrow, by our tests."], "structure": {"cell": {"a": 7.85, "b": 4.521, "c": 8.351, "beta": 108.12}, "sites": [["Na", "1a", 0, 0, 0], ["Li", "1e", 0.5, 0.5, 0], ["In", "1f", 0, 0.5, 0.5], ["In", "1g", 0.5, 0, 0.5], ["I", "2m", 0.2699, 0, 0.7863], ["I", "2n", 0.2481, 0.5, 0.2179]], "relaxed_in": "r²SCAN+rVV10", "starting_structure": "a calculated one from the Alexandria database"}, "values": {"filled_shells": {"In 5s": {"electrons_per_atom": 1.9, "centre_eV": -3.26, "lower_mark_eV": -5.0, "upper_mark_eV": -0.6}, "In 5p": {"electrons_per_atom": 1.0, "centre_eV": null, "lower_mark_eV": null, "upper_mark_eV": -2.2}, "I 5p": {"electrons_per_atom": 5.4, "centre_eV": -2.58, "lower_mark_eV": -4.1, "upper_mark_eV": -1.4}}, "shares_within_0.3_eV_of_the_valence_band_top_percent": {"I 5p": 62, "In 5s": 35, "the rest": 2}, "shares_within_0.3_eV_of_the_conduction_band_bottom_percent": {"In 5p": 71, "I 5p": 14, "the rest": 15}, "shares_of_the_highest_filled_state_percent": {"I 5p": 64, "In 5s": 34, "the rest": 1}, "shares_of_the_lowest_empty_state_percent": {"In 5p": 72, "I 5p": 14, "the rest": 14}}, "ground_state": {"method": "r²SCAN+rVV10", "program": "our DFT code", "energy_above_hull_meV_per_atom": 54, "magnetic_order": "none"}, "notes_on_the_results": {"notes": ["Part of In 5p lies far down, among the s bands, which pull its lower mark down to −12.7 eV, and can pull its centre too, which comes out at −4.31 eV, so neither is given as a value."]}, "run_times": {"this_property": ["Our DFT code, r²SCAN+rVV10 single point with density of states (8 atoms, 96 k-points, 672-point k-mesh for the density of states): 25 s on 16 vCPUs (Intel Xeon)."]}}